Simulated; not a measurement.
{"formula": "Zn2TaN3", "space_group": "Cmc2_1", "property": "large polarons", "method": {"name": "r²SCAN, by Fröhlich's model and Feynman's solution of it, from the band masses, the Born charges and the vibrations at Γ", "program": "dft", "known_error": "In our tests on six simple semiconductors and halides, the electrons' coupling lay within 20% of the value that follows from measurements in five (listed by Devreese, arXiv:cond-mat/0004497) and was half of it in CuCl (whose measured phonon we took from memory), and holes, edges of d or f bands and compounds of Pb, Bi or Po weren't tested."}, "notes": ["Spin–orbit coupling is left out. Where an edge is made of the levels of Ta, other than s levels, it can change that carrier's mass severalfold, and the other values change with the mass.", "Masses are in electron masses, at the polar phonons' energy from each band edge, and α is the Fröhlich coupling. The model leaves out short-range forces, which can trap a carrier whatever its α.", "Here k is in the reciprocal vectors of the cell that is given.", "The remaining notes are on the crystal's structure and ground state.", "The gap in r²SCAN is typically 20 to 30% too narrow, by our tests."], "values": {"electron_frohlich_coupling": 0.964, "electron_polaron_binding_meV": 70, "electron_polaron_mass_m_e": 0.96, "hole_frohlich_coupling": 1.37, "hole_polaron_binding_meV": 100, "hole_polaron_mass_m_e": 2.4, "mean_longitudinal_polar_phonon_meV": 72}, "structure": {"cell": {"a": 9.797, "b": 5.733, "c": 5.377}, "sites": [["Zn", "8b", 0.172, 0.1617, 0], ["Ta", "4a", 0, 0.3299, 0.4903], ["N", "4a", 0, 0.3462, 0.8588], ["N", "8b", 0.1596, 0.1699, 0.3776]], "relaxed_in": "r²SCAN", "starting_structure": "a calculated one from the Materials Project"}, "ground_state": {"method": "r²SCAN", "program": "dft", "energy_above_hull_meV_per_atom": 0, "magnetic_order": "none"}, "notes_on_the_results": {"notes": ["ε∞ is 6.36 and ε₀ is 12.1, and 1/ε∞ − 1/ε₀, as a mean over directions, is 0.0748. The longitudinal polar modes that screen most lie between 27 and 103 meV. One mean stands for them only roughly.", "Electrons, at the zone-boundary point k = (1, 0, 0): the conductivity mass is 0.80, and α uses ⟨√m⟩² = 0.83. Summed over the polar modes, α is 0.96, and with a mean phonon of 72 meV the length √(ħ/2mω) is 8.0 Å. The polaron is bound by 70.4 meV, and its mass is 0.96. With the band's anisotropy, the coupling adds to the polaron's mass, to first order, as α = 1.07 would in a round band.", "Holes, at a point near k = (0, 0.67, 0): the conductivity mass is 1.8, and α uses ⟨√m⟩² = 1.7. Summed over the polar modes, α is 1.37, and with a mean phonon of 72 meV the length √(ħ/2mω) is 5.6 Å. That is only a few atomic spacings, so the model's values are rough. The polaron is bound by 100 meV, and its mass is 2.4.", "Each band within 0.12 eV of an edge is calculated out to 0.4 Å⁻¹ from it, and interpolated smoothly between the calculated directions. The conductivity mass is from the carriers' mean squared speed in those bands, by Boltzmann's weights. Their kT is set to two fifths of the phonons' energy, so that a parabolic band's current would be carried at that energy.", "For the coupling and the range of masses, a band is taken as a parabola in each direction, which understates α and the polaron's mass where it flattens further out. Where it doesn't reach the phonons' energy, the parabola is fitted where it comes nearest to that, and is rough. In the coupling, a split-off band counts by its Boltzmann factor at 300 K, or is left out if it's over 0.04 eV away and flat in some direction. A polaron's mass is the conductivity mass times the factor that Feynman's whole solution gives for the ellipsoid that best fits its band."]}, "run_times": {"this_property": ["r²SCAN DFPT Γ-point phonons, permittivity and Born charges with their ground state (12 atoms, 90 k-points, 6×6×6 k-mesh for the field's response in a reduced basis): 7.2 min on 16 vCPUs (AMD EPYC).", "r²SCAN single point with band energies, 3 runs (12 atoms, 72 k-points): from 14 s (bands at 1 k-point) to 45 s (bands at 99 k-points) on 4 vCPUs, summing to 95 s.", "Together these used 2.0 vCPU-hours."]}}